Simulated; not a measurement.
{"formula": "C5H9NO4", "space_group": "Ibam", "property": "orbital make-up of the electronic states", "method": {"name": "r²SCAN+rVV10, with Löwdin's projections of the states", "program": "our DFT code", "known_error": "In our tests on 61 crystals, our DFT code and VASP agreed within 0.05 eV on a centre and 1 point on a share nine times in ten, but another choice of orbitals often changes a share by 10 to 60% of itself, and typically moves a centre by 0.1 eV, or by 0.3 for an early metal's d and 0.7 for a metal's p."}, "notes": ["Our DFT code projects the states on free atoms' orbitals, made orthogonal by Löwdin's method, and our own script averages over energy, so counts and shares are approximate.", "A shell's centre is the mean energy of the middle 80% of its filled states, over all its element's atoms, and its marks are the means around their 10% and 90% points. Its count includes its share of the bonds, so a formally empty shell has one too.", "What a shell has below the lowest energy that is counted, as in the 2s bands of N, O and F, is left out, so its count can be short.", "Energies are from the valence-band top, and states are counted down to −12 eV. A shell may have gaps between its marks, so its centre is a mean and needn't be a level. Weight in a distant band can pull a mark far out, and the centre too.", "The shares of the highest filled and the lowest empty state are means over any states that are degenerate with them. Those within 0.3 eV can differ, since a flatter band nearby can outweigh that state.", "The rest of the states lies in shells that aren't named, such as most elements' outer s, or in no orbital, as between the atoms.", "The remaining notes are on the crystal's structure and ground state.", "In a crystal of molecules, the gap in r²SCAN+rVV10 was typically 35 to 45% narrower than by G₀W₀ in our tests."], "structure": {"cell": {"a": 10.66, "b": 18.572, "c": 6.723}, "sites": [["C", "8j", 0.1783, 0.1889, 0], ["C", "8j", 0.1898, 0.3222, 0], ["C", "8j", 0.2409, 0.6223, 0], ["C", "8j", 0.2425, 0.8915, 0], ["C", "8j", 0.2476, 0.2584, 0], ["H", "8j", 0.0881, 0.3262, 0], ["H", "8j", 0.1505, 0.7561, 0], ["H", "8j", 0.2559, 0.5175, 0], ["H", "16k", 0.057, 0.4683, 0.1628], ["H", "16k", 0.0549, 0.033, 0.3374], ["H", "16k", 0.1155, 0.1847, 0.1288], ["O", "8j", 0.1265, 0.6217, 0], ["O", "8j", 0.125, 0.8951, 0], ["O", "8j", 0.1871, 0.4478, 0], ["O", "8j", 0.1893, 0.0635, 0], ["N", "4a", 0, 0, 0.25], ["N", "4b", 0.5, 0, 0.25]], "relaxed_in": "r²SCAN+rVV10", "starting_structure": "a measured one from the Crystallography Open Database"}, "values": {"filled_shells": {"C 2p": {"electrons_per_atom": 2.5, "centre_eV": -4.32, "lower_mark_eV": -8.0, "upper_mark_eV": -0.4}, "H 1s": {"electrons_per_atom": 0.5, "centre_eV": -5.79, "lower_mark_eV": -8.3, "upper_mark_eV": -2.3}, "O 2p": {"electrons_per_atom": 4.7, "centre_eV": -2.77, "lower_mark_eV": -7.0, "upper_mark_eV": -0.2}, "N 2p": {"electrons_per_atom": 4.2, "centre_eV": -6.74, "lower_mark_eV": -7.7, "upper_mark_eV": -4.5}}, "shares_within_0.3_eV_of_the_valence_band_top_percent": {"O 2p": 71, "C 2p": 24, "H 1s": 2, "N 2p": 1, "the rest": 2}, "shares_within_0.3_eV_of_the_conduction_band_bottom_percent": {"C 2p": 70, "O 2p": 18, "H 1s": 7, "the rest": 5}, "shares_of_the_highest_filled_state_percent": {"C 2p": 77, "O 2p": 19, "H 1s": 3, "N 2p": 1, "the rest": 1}, "shares_of_the_lowest_empty_state_percent": {"C 2p": 66, "O 2p": 14, "H 1s": 14, "the rest": 6}}, "ground_state": {"method": "r²SCAN+rVV10", "program": "our DFT code", "energy_above_hull_meV_per_atom": 127, "magnetic_order": "none"}, "notes_on_the_results": {"notes": ["The remaining notes are on the crystal's structure and ground state.", "Its volume ends 7% smaller and its cell's c ends 8% shorter than in the measured structure from which it began. The calculation leaves out thermal and zero-point expansion."]}, "run_times": {"this_property": ["Our DFT code, r²SCAN+rVV10 single point with density of states (76 atoms, 4×4×4 k-mesh, 9×9×9 k-mesh for the density of states): 3.7 min on 16 vCPUs (Intel Xeon)."]}}